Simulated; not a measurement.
{"formula": "BaTm2Se4", "space_group": "Pnma", "property": "lattice thermal conductivity", "of": {"temperature_K": 600}, "method": {"name": "the phonons' Boltzmann equation with three-phonon, four-phonon and isotope scattering, and wave-like tunnelling between branches, on forces from r²SCAN+rVV10", "program": "Our DFT code, phono3py 4.13 and FourPhonon 1.3, with our own scripts for the force constants", "known_error": "In our test of r²SCAN near 300 K on 44 crystals that are bonded in three dimensions, it lay typically 13% above single crystals' measured values and 50% above polycrystals', and one in ten was off by a factor of 2."}, "notes": ["The conductivity is a mean over directions, for the perfect lattice as it is at 0 K, whether or not that survives to this temperature.", "The force constants were fitted to the forces in 50 randomly displaced supercells, with Born charges found by perturbation theory in our DFT code with r²SCAN.", "The strongest bonds set the cubic forces' share, which says little of a loosely held atom.", "The carriers' medians are weighted by the heat that each mode carries, and that of the free path needn't be the product of the other two. These medians follow whichever modes still carry the heat, so more scattering can raise them.", "Branches are counted from the lowest at each wavevector.", "The phonons' mesh has 195 wavevectors, and a listed mode's share of the heat is that of all its equivalent wavevectors together. The modes nearest Γ also stand for the longer waves that the mesh misses, so their shares, and those of the lowest frequencies, depend on the mesh.", "Tunnelling between branches is in the conductivity, and is left out of the shares of the heat and of the medians.", "The 4f levels of Tm, which scatter phonons and hold heat in a real crystal, are left out.", "An element's sites are numbered in the order in which the structure lists them.", "Wavevectors q are in the reciprocal axes of the conventional cell.", "Our tests of these vibrations against measurement had no crystal with a partly filled 4f shell in the core.", "The remaining notes are on the crystal's structure and ground state.", "Tm is calculated as trivalent, with its 4f electrons held in the core, so their moment and levels are left out. Its PAW file is pslibrary's, regenerated with an added f projector that was set by agreement with VASP.", "Tm's empty 4f level may really lie below the conduction band, and narrow the gap.", "The gap in r²SCAN+rVV10 is typically 20 to 30% too narrow, by our tests."], "structure": {"cell": {"a": 12.638, "b": 4.119, "c": 14.912}, "sites": [["Ba", "4c", 0.2402, 0.25, 0.1654], ["Tm", "4c", 0.0628, 0.25, 0.3914], ["Tm", "4c", 0.0795, 0.25, 0.9007], ["Se", "4c", 0.0854, 0.25, 0.5763], ["Se", "4c", 0.2942, 0.25, 0.841], ["Se", "4c", 0.3755, 0.25, 0.525], ["Se", "4c", 0.4752, 0.25, 0.2833]], "relaxed_in": "r²SCAN+rVV10", "starting_structure": "a measured one from the Crystallography Open Database"}, "values": {"conductivity_W_per_m_K": 1.4, "conductivity_by_axis_W_per_m_K": {"a": 1.0, "b": 2.0, "c": 1.1}, "isotopically_pure_conductivity_W_per_m_K": 1.4, "conductivity_in_100_nm_grains_W_per_m_K": 1.1, "conductivity_by_axis_within_one_100_nm_grain_W_per_m_K": {"a": 0.8, "b": 1.6, "c": 0.88}, "frequency_below_which_heat_is_carried_in_100_nm_grains_cm-1": {"50%": 46, "90%": 97}, "percent_of_heat_by_the_lowest_three_branches_in_100_nm_grains": 42, "lattice_thermal_diffusivity_mm2_per_s": 0.92, "isochoric_heat_capacity_MJ_per_m3_K": 1.48, "heat_carriers": {"median_free_path_nm": 15, "median_speed_km_per_s": 1.9, "median_lifetime_ps": 7.0, "percent_of_heat_capacity_that_carries_half_the_heat": 1.1}, "frequency_below_which_heat_is_carried_cm-1": {"50%": 39, "90%": 90}, "percent_of_heat_by_frequency_cm-1": {"0 to 20": 14, "20 to 40": 37, "40 to 60": 23, "60 to 80": 12, "80 to 100": 6, "100 to 120": 3, "over 120": 5}, "percent_of_heat_by_branch": {"1": 18, "2": 17, "3": 14, "4": 5, "5": 7, "6": 4, "7 to 84": 34}, "modes_that_carry_the_most_heat": [{"branch": 3, "at": "q = (0, 1/13, 0)", "equivalent_wavevectors": 2, "frequency_cm-1": 25, "speed_km_per_s": 3.9, "lifetime_ps": 37, "percent_of_heat": 4.8}, {"branch": 2, "at": "q = (0, 1/13, 1/3)", "equivalent_wavevectors": 4, "frequency_cm-1": 21, "speed_km_per_s": 2.0, "lifetime_ps": 38, "percent_of_heat": 2.5}, {"branch": 3, "at": "q = (1/5, 0, 0)", "equivalent_wavevectors": 2, "frequency_cm-1": 20, "speed_km_per_s": 3.7, "lifetime_ps": 27, "percent_of_heat": 2.5}, {"branch": 3, "at": "q = (1/5, 1/13, 0)", "equivalent_wavevectors": 4, "frequency_cm-1": 32, "speed_km_per_s": 3.7, "lifetime_ps": 13, "percent_of_heat": 2.5}, {"branch": 5, "at": "q = (1/5, 0, 1/3)", "equivalent_wavevectors": 4, "frequency_cm-1": 35, "speed_km_per_s": 3.3, "lifetime_ps": 12, "percent_of_heat": 2.3}, {"branch": 1, "at": "q = (1/5, 1/13, 1/3)", "equivalent_wavevectors": 8, "frequency_cm-1": 23, "speed_km_per_s": 1.9, "lifetime_ps": 21, "percent_of_heat": 2.2}, {"branch": 5, "at": "q = (0, 1/13, 1/3)", "equivalent_wavevectors": 4, "frequency_cm-1": 39, "speed_km_per_s": 3.8, "lifetime_ps": 8.4, "percent_of_heat": 2.0}, {"branch": 2, "at": "q = (1/5, 1/13, 0)", "equivalent_wavevectors": 4, "frequency_cm-1": 18, "speed_km_per_s": 2.1, "lifetime_ps": 28, "percent_of_heat": 1.9}], "heat_capacity_weighted_anharmonic_linewidth_percent_of_frequency": 2.5, "cubic_forces_at_classical_thermal_displacements_percent_of_harmonic": 26, "four_phonon_percent_of_heat_carrying_phonons_scattering": 9, "tunnelling_percent_of_conductivity": 15}, "ground_state": {"method": "r²SCAN+rVV10", "program": "our DFT code", "energy_above_hull_meV_per_atom": 0, "magnetic_order_without_4f_moments": "none"}, "notes_on_the_results": {"notes": ["The conductivity would be 9% higher without four-phonon scattering, and unchanged in the relaxation-time approximation.", "Our own correction for the longest sound waves, which phono3py's mesh samples poorly, gives 12% of the conductivity.", "The grains' walls are taken to scatter every phonon. The conductivity in grains includes 0.20 W/(m K) of tunnelling, which was calculated again with the walls' scattering added to the modes' widths. The values by axis within one grain include tunnelling.", "Tunnelling isn't calculated again for the mean values without four-phonon scattering and with one isotope of each element, but is held at 0.20 W/(m K).", "By the fitted force constants, the lowest optical mode at Γ is 38 cm⁻¹, moving the atoms mostly along a, with 49% of its kinetic energy on Tm (31% on Tm1 and 18% on Tm2), 35% on Se (13% on Se4) and 16% on Ba; and the lowest mode of the waves that double the cell, at q = (0, 0, 1/2), is 22 cm⁻¹, moving the atoms mostly along a, with 44% of its kinetic energy on Tm (24% on Tm1 and 20% on Tm2), 39% on Se (10% on Se1 and 10% on Se4) and 17% on Ba. Under 40 cm⁻¹ the fit can be off by tens of cm⁻¹, and can hide a weak instability. A mode can be low because its atoms are heavy, so these shares needn't show which atom is held most loosely.", "A separate calculation of its harmonic spectrum, by frozen waves, found no imaginary mode at its own wavevectors."]}, "run_times": {"this_property": ["Drawing of randomly displaced supercells: 2 s on 4 vCPUs (AMD EPYC).", "Our DFT code, r²SCAN+rVV10 single point, 54 runs: from 31 s (140 atoms, 2 k-points) to 6.5 min (140 atoms, 2×2×2 k-mesh) on 16 vCPUs, summing to 96 min.", "Our DFT code, r²SCAN DFPT permittivity and Born charges with their ground state (28 atoms, 24 k-points, 128-point k-mesh for the field's response in a reduced basis): 5.4 min on one H100 GPU.", "phono3py and FourPhonon, phonon Boltzmann transport with three-phonon scattering and randomly sampled four-phonon processes, after a fit of force constants to given forces (28 atoms, 195 three-phonon q-points): 5.5 min on 16 vCPUs (Intel Xeon).", "Together these used 27 vCPU-hours and 5.4 min of an H100."]}}